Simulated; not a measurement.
{"formula": "K3AgMn2Br8", "space_group": "P-3m1", "property": "Bader charges", "method": {"name": "r²SCAN+U+rVV10 (U = 1.7 eV on Mn), with Bader's analysis of the density", "program": "our DFT code", "known_error": "In our tests on over 100 crystals, our DFT code's and VASP's mean charges of an element differed by 0.01 e in the median, and by about 0.3 e at most, in perchlorates, where our DFT code's match a calculation with all the electrons."}, "notes": ["A Bader charge is not an oxidation state: in a salt it's usually smaller, and in an alloy it also counts how the atoms share the space.", "Our own script averages the atoms' charges, and gives any maximum of the density on a bond between two like atoms of a non-metal or metalloid to those atoms.", "The remaining notes are on the crystal's structure and ground state.", "In our tests on five chlorides and bromides, the gap in r²SCAN with a U was up to 1.5 eV too narrow.", "r²SCAN+U+rVV10 can choose the wrong magnetic order, or give one to a crystal that really has none."], "values": {"mean_charges_e": {"K": 0.89, "Ag": 0.55, "Mn": 1.29, "Br": -0.72}, "mean_basin_volumes_Å3": {"K": 24.7, "Ag": 19.2, "Mn": 14.8, "Br": 42.6}}, "structure": {"cell": {"a": 7.597, "c": 9.321}, "sites": [["K", "1a", 0, 0, 0], ["K", "2d", "1/3", "2/3", 0.409], ["Ag", "1b", 0, 0, 0.5], ["Mn", "2d", "1/3", "2/3", 0.8154], ["Br", "2d", "1/3", "2/3", 0.076], ["Br", "6i", 0.1635, 0.8365, 0.6925]], "relaxed_in": "r²SCAN+U+rVV10 (U = 1.7 eV on Mn)", "starting_structure": "a calculated one from the Alexandria database"}, "ground_state": {"method": "r²SCAN+U+rVV10", "program": "our DFT code", "energy_above_hull_meV_per_atom": 94, "magnetic_order": "antiferromagnetic"}, "run_times": {"this_property": ["Our DFT code, r²SCAN+U+rVV10 single point with Bader charges (28 atoms, 72 k-points, spin-polarised): 90 s on 16 vCPUs (Intel Xeon)."]}}